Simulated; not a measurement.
{"formula": "HgSnF6", "space_group": "R-3", "property": "electric field gradients and quadrupole couplings", "method": {"name": "r²SCAN", "program": "dft", "known_error": "These runs use's own PAW data, which differ from the ground state's."}, "notes": ["The gradients are for atoms at rest. Vzz is the tensor's principal value of largest size. A coupling is the size of eQVzz/h, for the isotope's tabulated quadrupole moment Q (Stone, IAEA, INDC(NDS)-0833, 2021).", "Spin–orbit coupling is left out, which can move the gradients at and beside Hg and Sn. In our tests it moved some heavy elements' by next to nothing, and Bi's in Bi₂Se₃ by over half.", "We haven't compared a gradient at Hg with measurement, so the known error doesn't cover it.", "The remaining notes are on the crystal's structure and ground state.", "The gap of a halide in r²SCAN is typically 25 to 35% too narrow, by our tests.", "With spin–orbit coupling a gap in r²SCAN is usually too narrow, so it needn't be nearer the real one than the gap without."], "values": {"sites": {"Hg": {"Vzz_1e21_V_per_m2": -4.52, "asymmetry": 0.0, "Vzz_axis": "along c", "isotope": "201Hg", "quadrupole_coupling_size_MHz": 42.3, "highest_NQR_line_MHz": 21.2}, "Sn": {"Vzz_1e21_V_per_m2": -1.57, "asymmetry": 0.0}, "F": {"Vzz_1e21_V_per_m2": 13.2, "asymmetry": 0.29}}}, "structure": {"cell": {"a": 5.256, "c": 15.248}, "sites": [["Hg", "3a", 0, 0, 0], ["Sn", "3b", 0, 0, 0.5], ["F", "18f", 0.0013, 0.3058, 0.4243]], "relaxed_in": "r²SCAN", "starting_structure": "a calculated one from the Materials Project"}, "ground_state": {"method": "r²SCAN", "program": "dft", "energy_above_hull_meV_per_atom": 0, "magnetic_order": "none"}, "run_times": {"this_property": ["r²SCAN single point with electric field gradients (8 atoms, 7×7×7 k-mesh): 8 s on 4 vCPUs (Intel Xeon)."]}}